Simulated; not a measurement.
{"formula": "LaMg3Rh4", "space_group": "P4/mmm", "property": "relaxed structure and formation energy", "method": {"name": "r²SCAN", "program": "dft", "known_error": "On alloys and other crystals with few anions or none in our tests, it missed measured formation enthalpies by 0.05 eV per atom and volumes by 1.5% on average. Its competing phases and elements may have used any of our builds. Put on one zero, their energies agreed within 0.13 meV per atom in nine of ten, but about one magnetic run in fifty ended in another state."}, "notes": ["A learned potential took the relaxation's first steps, and DFT finished it. No distortion of lower symmetry was looked for, except any that an order of spins or orbitals brings, so the crystal may be unstable against one.", "The hull is built from a list of measured and predicted phases of these elements, in the same method. Most of those were relaxed by a learned potential and then loosely by DFT, which in a few left the potential's cell as it was.", "In our tests the cohesive energies of 22 transition metals missed by 0.4 eV per atom on average, and a compound carries its elements' errors in proportion.", "The states at the Fermi level are averaged over about 0.1 eV.", "A label such as Mg1 counts that element's sites, in the structure's order.", "The formation energy is relative to double hcp La, hcp Mg and fcc Rh.", "Our list of phases has no other structure of this formula, so none was compared."], "structure": {"cell": {"a": 4.545, "c": 6.457}, "sites": [["La", "1a", 0, 0, 0], ["Mg", "1b", 0, 0, 0.5], ["Mg", "1c", 0.5, 0.5, 0], ["Mg", "1d", 0.5, 0.5, 0.5], ["Rh", "4i", 0, 0.5, 0.2658]], "relaxed_in": "r²SCAN", "before_relaxation": {"source": "a calculated one from the Alexandria database", "space_group": "P4/mmm", "cell": {"a": 4.576, "c": 6.516}, "sites": [["La", "1a", 0, 0, 0], ["Mg", "1b", 0, 0, 0.5], ["Mg", "1c", 0.5, 0.5, 0], ["Mg", "1d", 0.5, 0.5, 0.5], ["Rh", "4i", 0, 0.5, 0.2658]]}}, "values": {"formation_energy_eV_per_atom": -0.501, "energy_above_hull_meV_per_atom": 52, "cohesive_energy_eV_per_atom": 4.35, "band_gap_eV": 0.0, "states_at_fermi_level_per_eV_per_atom": 0.55, "unenhanced_sommerfeld_coefficient_mJ_per_K2_per_mol_of_atoms": 1.3, "density_g_per_cm3": 7.76, "volume_Å3_per_atom": 16.67, "magnetic_order": "none", "dimensions_of_bonding": 3, "is_polar": false, "nearest_neighbours_Å": {"Mg–Rh": 2.73, "La–Rh": 2.85}, "neighbours": {"La": "8 Rh at 2.85 Å and 6 Mg (4 at 3.21 and 2 at 3.23 Å)", "Mg1": "8 Rh at 2.73 Å, 4 Mg at 3.21 Å and 2 La at 3.23 Å", "Mg2": "8 Rh at 2.85 Å, 4 La at 3.21 Å and 2 Mg at 3.23 Å", "Mg3": "8 Rh at 2.73 Å and 6 Mg (4 at 3.21 and 2 at 3.23 Å)", "Rh": "6 Mg (4 at 2.73 and 2 at 2.85 Å), 2 La at 2.85 Å and 5 Rh (1 at 3.02 and 4 at 3.21 Å)"}, "lowest_mixture_of_other_formulas": [{"formula": "Mg3Rh2", "space_group": "I4/mmm", "share_of_atoms": 0.625, "formation_energy_eV_per_atom": -0.446, "structure_is_by_analogy": true}, {"formula": "LaRh2", "space_group": "Fd-3m", "share_of_atoms": 0.375, "formation_energy_eV_per_atom": -0.731, "structure_is_from": "the Materials Project"}], "energy_above_that_mixture_meV_per_atom": 52}, "notes_on_the_results": {"notes": ["The relaxed crystal is itself among the listed phases, one from Alexandria.", "No lower state came from starting with parallel spins."]}, "run_times": {"relaxation_and_ground_state": ["The learned potential PET-MAD, first guess at the structure, which DFT may not use (8 atoms): 14 s on 4 vCPUs (AMD EPYC).", "r²SCAN single point, 5 runs (8 atoms): from 8 s (256 k-points, light settings) to 14 s (256 k-points, spin-polarised, light settings) on 4 vCPUs (AMD EPYC), summing to 58 s.", "r²SCAN relaxation (8 atoms, 256 k-points, 5 steps): 18 s on 4 vCPUs (AMD EPYC).", "r²SCAN single point with band energies (8 atoms, 360 k-points, bands at 157 k-points): 20 s on 4 vCPUs (AMD EPYC).", "Together these used 7.3 vCPU-minutes."]}}